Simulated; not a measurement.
{"fragment": "CCC", "formula": "C3", "face": "Ru(10-11)", "about": "Part of a network of reactions for the thermal atomic layer deposition of Ru on itself. The slab was cut from the crystal at rev-vdW-DF2's lattice (a = 2.711, c = 4.276 Å), and is 6.5 Å thick, with its lowest 50% of atoms held. In rev-vdW-DF2 its surface energy is 10% above that of the lowest face that was tried, (0001). In rev-vdW-DF2's tests of this slab with Cl, CO and an adatom, a finer k-mesh than the energies' moved an energy of adsorption by up to 0.02 eV (1.0%), a wider cell (where the site was the same) by 0.008 eV (0.4%), and more held layers by 0.09 eV (4.8%), where the percentages are of those energies' mean size.", "method": "Plane-wave PAW DFT. rev-vdW-DF2 made the structures and vibrations, from starts that learned potentials proposed, and r²SCAN+rVV10, optB88-vdW and RPBE are single points on those structures. optB88-vdW is close kin to rev-vdW-DF2, so their agreement shows little, and RPBE has no dispersion, so it binds large fragments too weakly. A star marks what is adsorbed. Each fragment is alone in its cell on a clean face, where a film that grows is crowded and rough. Energies are electronic, with no zero-point energy unless they say so. The slab is Ru56, with its lowest 28 atoms held, in a cell of 0.93 nm² by 20 Å, with a dipole correction. Its k-mesh is 2×2 shifted for structures and 3×3 for energies, which are extrapolated from a Gaussian smearing of 0.2 eV. Each energy had a search for lower electronic states. rev-vdW-DF2's also tested for a magnet, and the other methods have spin only where it found one. Free molecules and solids were relaxed in rev-vdW-DF2 too, in cells and meshes of their own, and each method has one cutoff for them and the slab. Atoms count as bonded within 1.22 times the sum of their covalent radii plus 0.1 Å, and hollows of different stacking aren't told apart. Wavenumbers are with the slab held still, so by the reduced mass the stretch of a bond to one of its atoms is too low, by up to about half where that atom is much the lighter.", "search": "The learned potential PET-MAD relaxed 112 starts, which were made by docking it at random sites. It then tried 64 changes to the lowest. Another learned potential relaxed 144 more starts. DFT relaxed 4 of the proposed structures.", "known_errors": ["Against 9 binding energies of H, O and small molecules on Ru, Rh and Ir, derived from measurements, the mean absolute error was 0.33 eV (29% of the mean size) in rev-vdW-DF2, 0.49 (43%) in r²SCAN+rVV10, 0.33 (29%) in optB88-vdW and 0.29 (25%) in RPBE. In rev-vdW-DF2, all of them were too strong. RPBE's error is mostly that of NH₃ and two alkanes, which it binds too weakly or not at all. In rev-vdW-DF2, 7 differences between them of over 0.2 eV (0.61 on average) were 25% off, and 100% had the right sign. So rev-vdW-DF2 missed our pass mark (0.2 eV and 25%, with differences under 50% off and 85% right in sign). Trends between faces are barely tested. No measured case had a halogen, a precursor or a large ligand, or was on Mo or a compound.", "No measured case had B, Si, P, a bare cluster or a C–C scission, and the error in an energy of formation grows with each atom.", "A random 75 early fragments were searched again, about three times as hard and from another seed. In rev-vdW-DF2 that found a state over 0.1 eV lower (3% of a mean formation energy) in 6 of them, by at most 0.8 eV. The larger ones among them had had about 50 to 65 starts on PET-MAD, where later ones have 112."], "formation_energy_eV": {"reaction": "3 CH4(g) → CCC* + 6 H2(g)", "rev-vdW-DF2": 3.75, "r²SCAN+rVV10": 4.1, "optB88-vdW": 3.96, "RPBE": 4.75, "range": "1.00 eV, 24% of their mean size (0.35 eV without RPBE)", "signs": "agree"}, "formation_energy_per_atom_eV": {"rev-vdW-DF2": 1.25, "r²SCAN+rVV10": 1.37, "optB88-vdW": 1.32, "RPBE": 1.58}, "in_rev-vdW-DF2": {"bonded": "C to 4 Ru (×2); C to 2 Ru", "bonds_to_the_slab_Å": {"C1–Ru(s)": [2.17, 2.2, 2.2, 2.23], "C2–Ru(s)": [2.1, 2.11], "C3–Ru(s)": [2.17, 2.19, 2.2, 2.23]}, "own_bonds_Å": {"C1–C2": 1.41, "C2–C3": 1.41}, "bader_charge_e": -1.18, "bader_charges_e": {"C1": -0.42, "C2": -0.34, "C3": -0.42}, "work_function_eV": {"clean": 5.2, "with_it": 5.26}, "d_band_centre_of_the_bonded_atoms_when_clean_eV": -1.38, "largest_move_of_a_slab_atom_Å": 0.09, "wavenumbers_cm-1": "275 325 337 386 389 427 502 957 1274", "poses_and_their_eV_above_it_on_the_structures_mesh": [["C to 4 Ru (×2); C to 2 Ru", 0.0], ["C to 3 Ru; C to 2 Ru; C to 4 Ru", 0.19], ["C to 3 Ru; C to 2 Ru; C to 4 Ru", 0.22]], "structure_Å": "C1 0.00 0.00 0.98; C2 0.08 -1.32 1.45; C3 0.00 -2.65 0.98; Ru(s) 1.24 1.38 -0.20; Ru(s) 1.28 -1.32 -0.28; Ru(s) -1.40 1.40 0.09; Ru(s) -1.47 -1.32 0.01; Ru(s) 1.25 -4.01 -0.20; Ru(s) -1.40 -4.05 0.09"}, "run_times": ["a search for a fragment's poses with the learned potential PET-MAD (59 atoms): 229 s on 16 vCPUs (Intel Xeon).", "relaxations with a learned potential, and not DFT (59 atoms): 14 s on one shared H100.", "rev-vdW-DF2 relaxation of a slab, 5 runs (56 to 59 atoms): 27 to 189 s each on 16 vCPUs (AMD EPYC, Intel Xeon).", "rev-vdW-DF2 single point on a slab, with a search for lower electronic states, 3 runs (56 to 59 atoms): 19 to 235 s each on 16 vCPUs (AMD EPYC, Intel Xeon).", "r²SCAN+rVV10 single point on a slab, with a search for lower electronic states, 2 runs (56 to 59 atoms): 111 to 122 s each on 16 vCPUs (AMD EPYC).", "optB88-vdW single point on a slab, with a search for lower electronic states, 2 runs (56 to 59 atoms): 24 to 26 s each on 16 vCPUs (AMD EPYC).", "RPBE single point on a slab, with a search for lower electronic states, 2 runs (56 to 59 atoms): 19 to 40 s each on 16 vCPUs (AMD EPYC, Intel Xeon).", "rev-vdW-DF2 force constants of an adsorbate by finite differences in the DFT code (59 atoms): 295 s on 16 vCPUs (Intel Xeon)."]}